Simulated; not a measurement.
{"subject": "MgZnO₂ with Sn on 3.12% of the Mg sites (6.6×10²⁰ cm⁻³)", "series": ["Dopants on 3.12% of the Mg sites of MgZnO₂ (6.6×10²⁰ cm⁻³)", "Sn on Mg in MgZnO₂"], "host": {"name": "MgZnO₂", "space_group": "Pmc2_1", "conventional_vectors_ang": {"a": [-3.265, 0.0, 0.0], "b": [0.0, 5.614, 0.0], "c": [0.0, 0.0, -5.153]}, "about": "Its lattice was relaxed beforehand in our DFT code, with r²SCAN. It's an ordered model of an alloy whose real crystals are usually disordered.", "conduction_edge_at": "Γ", "valence_edge_at": "Γ"}, "cell": {"about": "One neutral dopant in a periodic cell with the undoped lattice, so the dopants form an ordered array, all of them substitutional, with no pairs, clusters or compensating defects. It doesn't show whether so much can be dissolved, or how much of it would be active in a real sample. In particular, one neutral dopant can't form a negative DX centre by taking another's electron.", "formula": "Mg31Zn32O64Sn", "nearest_dopants_apart_ang": 12.2, "vectors_ang": [[6.529, 0.0, 10.305], [6.529, 0.0, -10.305], [6.529, 11.228, 0.0]]}, "structure": {"method": "r²SCAN in VASP 6.6.1 (our patched build), on a k-mesh of 3×3×3, through Γ, with our own optimiser. PBEsol first relaxed 6 starts with no symmetry in a cell of 64 atoms: the dopant on its site, with its neighbours moved out or in, with a bond broken in either of two ways, and shaken. r²SCAN then relaxed the lowest few there, each with the symmetry that it nearly had, and the best once more with no symmetry and a bond stretched. That search was repeated in a cell of 32 atoms, where free electrons cost more, and its best form, if new, was tried too. The lowest, and up to five others that might be lower at this concentration, were then relaxed in this cell. A form with less symmetry is taken only if it's lower by about 0.03 eV. In r²SCAN, a dopant whose valence differs from the replaced atom's began with a moment, and unless one is given lost it, or was lower without it. A hybrid's own relaxation, which wasn't run, might trap a carrier that this leaves free.", "known_error": "The search can miss a lower form for a dopant with two or more spare electrons. ", "site": "Mg site, beside 4 O", "point_group": "m", "keeps_the_site's_symmetry": true, "dopant's_move_ang": 0.2, "bonds_ang": ["O 2.129", "O 2.129", "O 2.143", "O 2.626"], "the_replaced_atom's_bonds_ang": ["O 1.957", "O 1.957", "O 1.967", "O 1.973"], "atoms_near_the_dopant_ang": ["Sn 0.000 0.000 0.000", "O 1.675 0.959 0.899", "O -1.675 0.959 0.899", "O 0.000 -1.931 0.929", "O 0.000 -0.046 -2.625", "Zn -1.680 0.945 -2.509", "Zn 1.680 0.945 -2.509", "Mg 0.000 -1.987 -2.573", "Zn 1.636 2.831 0.189", "Zn -1.636 2.831 0.189", "Zn -1.636 -2.835 0.181", "Zn 1.637 -2.835 0.181", "Mg 3.289 0.023 0.226", "Mg -3.289 0.023 0.226", "O 0.000 -0.030 3.443", "Zn 1.631 0.938 2.886", "Zn -1.631 0.938 2.886", "Mg 0.000 -1.912 2.894", "O 3.250 -0.010 -1.750", "O -3.250 -0.010 -1.750", "O -1.632 2.790 -1.791", "O 1.632 2.790 -1.791", "O 1.607 -2.807 -1.801", "O -1.607 -2.807 -1.801", "O -3.247 -1.861 0.781", "O 3.247 -1.861 0.781", "O 0.000 3.749 0.814"]}, "lattice_strain": {"method": "r²SCAN in VASP 6.6.1 (our patched build): the doped cell's stress, less the undoped cell's and corrected for the plane waves' cutoff and the forces left on its atoms, over the host's stiffness. This is the strain that would free the cell, to first order, averaged over the dopant's orientations. It includes the free carriers' own effect. The bands below are at the undoped lattice, and the gap's further change is the undoped host's under this strain, in r²SCAN.", "known_error": "Against measured lattices, for 17 dopants in Si, Ge, diamond, GaAs, GaSb and two oxides, the median error in the strain over the dopants' density was 0.25 Å³, or 9%, with every sign right, which passed our check. In those oxides, Nb's in SrTiO₃ was 1% too large, and Sn's in In₂O₃ 37% too small. It has no layered host.", "mean_linear_strain_percent": 0.236, "by_axis_percent": {"along a": 0.114, "along b": 0.125, "along c": 0.471}, "linear_strain_over_the_dopants'_density_ang3": 3.57, "gap's_further_change_eV": -0.027}, "bands": {"method": "Each method is a self-consistent run in VASP 6.6.1 (our patched build) on the structure above, with a Gaussian smearing of 0.08 eV and no spin–orbit coupling. Our own script unfolds its orbitals by projecting them on the host's Bloch states. A doped cell's band edge is where most of the weight of the host's edge state has gone, so the dopant's own states may lie in the gap beyond it. Where the dopant splits degenerate states, an edge or valley is the mean of those that fold onto one k-point of the cell. Changes are from the same cell with no dopant, and an edge's own shift is against the mean potential at the cores of the host's atoms beyond the dopant's neighbours. A share on an atom is that of the weight within all the atoms' spheres. Carriers count as free where over half of their orbital (or 35%, if that gives a whole number of them) lies on the host's few states nearest the edge, or nearly all on its nearest dozen, and the edge itself holds some. Two filled orbitals that share one such state evenly count as one. The plane waves reach 430 eV, with the PAW files Mg_GW, O_GW, Sn_d and Zn_GW. The array folds host states near the conduction edge onto each other, and the dopant's self-consistent potential mixes them. The scattering potential is the root-mean-square matrix element between those that first become nearly level, about 0.78 eV from the edge and 0.56 Å⁻¹ apart, times the cell's volume. Where a second band is nearly level at the same wavevector, the mean includes the element with it too, which may be zero by symmetry. In the Born approximation the rate of scattering between them goes as its square. It isn't a mobility, and says nothing of scattering between other states. It's left out where the dopant mixes them strongly with further levels. Levels are from the doped cell's valence edge, and their ranges are over the k-points that were run. The dopant's own are the states with over a quarter of their weight on it, within the energies that were looked at. For these levels, an edge that isn't well defined is taken as the undoped cell's, aligned by the potential at the cores, or, in a cell with no free carriers or partly filled band, as its lowest empty level, if that is higher.", "known_error": "Which of a dopant's carriers are bound, and its own levels, weren't checked against measurements, and one dopant in a cell can't be a mixture of charge states. Mo on 6.25% of In₂O₃'s In sites has no free electrons here in HSE06, though measured Mo-doped films have 2 to 5×10²⁰ cm⁻³. In our tests on F in ZnO and Al in Si, a cutoff of 620 eV with finer grids moved the meta-GGAs' change of gap, Fermi level and mass by at most 1%. For Al in 54 atoms of Si, a finer k-mesh moved HSE06's by 3%, 1% and under 1%. The array's shape matters. For 147 dopants in two shapes of cell, scaled to one concentration, r²SCAN's change of gap differed by a median of 0.012 eV (28% of it), and for one in ten by over 0.04 eV, or more than its own size.", "r²SCAN, a meta-GGA": {"k_mesh": "3×3×3, through Γ", "spin": "It was run without spin.", "outcome": "It gives no free carriers.", "undoped_gap_eV": 2.659, "conduction_edge": {"note": "It isn't well defined, since the dopant spreads its weight over levels that lie well apart.", "split_between": [{"shift_eV": -1.219, "weight_percent": 23}, {"shift_eV": 0.285, "weight_percent": 75}]}, "valence_edge": {"shift_eV": -0.006, "weight_kept_percent": 95, "on_the_dopant_percent": 0.0, "split_between": [{"shift_eV": -0.255, "weight_percent": 7}, {"shift_eV": -0.012, "weight_percent": 64}, {"shift_eV": 0.118, "weight_percent": 20}]}, "gap_between_the_cell's_filled_and_empty_bands_at_the_k_points_run_eV": 1.375, "conduction_band_at_the_level_that_one_electron_for_each_dopant_would_reach": {"slope_over_the_undoped_band's": 0.91, "with_only_the_seven_nearest_put_down_to_the_array": 0.9, "with_the_array's_own_slowing": 0.78, "weight_kept_percent": 84, "on_the_dopant_percent": 3.3, "mostly_in_its_shell": "p", "on_the_replaced_atom_when_undoped_percent": 0.3}, "impurity_bands_in_the_gap": [{"mean_eV": 0.09, "range_eV": [0.05, 0.13], "filled_percent": 100, "on_the_dopant_percent": 0, "on_its_neighbours_percent": 17, "can_hold_electrons": 2}, {"mean_eV": 1.55, "range_eV": [1.45, 1.58], "filled_percent": 100, "on_the_dopant_percent": 28, "on_its_neighbours_percent": 53, "can_hold_electrons": 2}], "dopant's_own_levels": [{"shell": "s", "lies": "in the gap", "mean_eV": 1.55, "range_eV": [1.45, 1.58], "filled_percent": 100, "on_the_dopant_percent": 28}], "energies_looked_at_eV": [-1.2, 6.5]}, "TASK, a meta-GGA made for band gaps": {"k_mesh": "3×3×3, through Γ", "spin": "It was run without spin.", "outcome": "It gives no free carriers.", "undoped_gap_eV": 3.782, "gap_change_eV": 0.2, "conduction_edge": {"shift_eV": 0.198, "weight_kept_percent": 86, "on_the_dopant_percent": 4.4, "split_between": [{"shift_eV": -2.124, "weight_percent": 12}, {"shift_eV": 0.198, "weight_percent": 86}]}, "valence_edge": {"shift_eV": -0.003, "weight_kept_percent": 95, "on_the_dopant_percent": 0.0, "split_between": [{"shift_eV": -0.255, "weight_percent": 8}, {"shift_eV": -0.006, "weight_percent": 68}, {"shift_eV": 0.172, "weight_percent": 15}]}, "gap_between_the_cell's_filled_and_empty_bands_at_the_k_points_run_eV": 2.259, "conduction_band_at_the_level_that_one_electron_for_each_dopant_would_reach": {"slope_over_the_undoped_band's": 0.9, "with_only_the_seven_nearest_put_down_to_the_array": 0.89, "with_the_array's_own_slowing": 0.78, "weight_kept_percent": 85, "on_the_dopant_percent": 3.3, "mostly_in_its_shell": "p", "on_the_replaced_atom_when_undoped_percent": 0.3}, "scattering_potential_for_electrons_eV_ang3": 250.0, "impurity_bands_in_the_gap": [{"mean_eV": 0.14, "range_eV": [0.11, 0.18], "filled_percent": 100, "on_the_dopant_percent": 0, "on_its_neighbours_percent": 19, "can_hold_electrons": 2}, {"mean_eV": 1.71, "range_eV": [1.66, 1.72], "filled_percent": 100, "on_the_dopant_percent": 29, "on_its_neighbours_percent": 56, "can_hold_electrons": 2}], "dopant's_own_levels": [{"shell": "s", "lies": "in the gap", "mean_eV": 1.71, "range_eV": [1.66, 1.72], "filled_percent": 100, "on_the_dopant_percent": 29}], "energies_looked_at_eV": [-1.2, 7.5], "notes": ["The cell's own gap is narrower than that between these edges, since other states lie between them."]}, "LAK, a meta-GGA made for gaps and bonding": {"k_mesh": "3×3×3, through Γ", "spin": "It was run without spin.", "outcome": "It gives no free carriers.", "undoped_gap_eV": 2.854, "conduction_edge": {"note": "It isn't well defined, since the dopant spreads its weight over levels that lie well apart.", "split_between": [{"shift_eV": -1.321, "weight_percent": 21}, {"shift_eV": 0.275, "weight_percent": 77}]}, "valence_edge": {"shift_eV": -0.006, "weight_kept_percent": 95, "on_the_dopant_percent": 0.0, "split_between": [{"shift_eV": -0.249, "weight_percent": 9}, {"shift_eV": -0.008, "weight_percent": 67}, {"shift_eV": 0.136, "weight_percent": 17}]}, "gap_between_the_cell's_filled_and_empty_bands_at_the_k_points_run_eV": 1.48, "conduction_band_at_the_level_that_one_electron_for_each_dopant_would_reach": {"slope_over_the_undoped_band's": 0.91, "with_only_the_seven_nearest_put_down_to_the_array": 0.9, "with_the_array's_own_slowing": 0.79, "weight_kept_percent": 84, "on_the_dopant_percent": 3.2, "mostly_in_its_shell": "p", "on_the_replaced_atom_when_undoped_percent": 0.3}, "impurity_bands_in_the_gap": [{"mean_eV": 0.11, "range_eV": [0.08, 0.15], "filled_percent": 100, "on_the_dopant_percent": 0, "on_its_neighbours_percent": 19, "can_hold_electrons": 2}, {"mean_eV": 1.63, "range_eV": [1.54, 1.65], "filled_percent": 100, "on_the_dopant_percent": 30, "on_its_neighbours_percent": 52, "can_hold_electrons": 2}], "dopant's_own_levels": [{"shell": "s", "lies": "in the gap", "mean_eV": 1.63, "range_eV": [1.54, 1.65], "filled_percent": 100, "on_the_dopant_percent": 30}], "energies_looked_at_eV": [-1.2, 6.6]}, "no_result": {"HSE06": "It wasn't run in this cell."}, "agreement": "The methods agree on the number of free carriers."}, "run_times": ["PBEsol relaxation of a doped cell in VASP, 12 runs (32 to 64 atoms): 117 to 1,000 s each on 8 vCPUs (AMD EPYC, Intel Xeon).", "r²SCAN relaxation of a doped cell in VASP, 8 runs (32 to 128 atoms): 580 to 8,566 s each on 32 vCPUs (AMD EPYC, Intel Xeon).", "r²SCAN relaxation of a doped cell in VASP (32 atoms): 2,712 s on 16 vCPUs (AMD EPYC).", "r²SCAN bands of the doped cell in VASP (128 atoms): 1,735 s on 32 vCPUs (AMD EPYC).", "r²SCAN bands of the undoped cell in VASP (128 atoms): 1,549 s on 32 vCPUs (Intel Xeon).", "TASK bands of the doped cell in VASP (128 atoms): 2,042 s on 32 vCPUs (AMD EPYC).", "TASK bands of the undoped cell in VASP (128 atoms): 2,037 s on 32 vCPUs (AMD EPYC).", "LAK bands of the doped cell in VASP (128 atoms): 1,611 s on 32 vCPUs (AMD EPYC).", "LAK bands of the undoped cell in VASP (128 atoms): 1,264 s on 32 vCPUs (AMD EPYC).", "r²SCAN stress of the doped cell in VASP (128 atoms): 4,026 s on 32 vCPUs (AMD EPYC).", "r²SCAN stress of the undoped cell in VASP (128 atoms): 3,729 s on 32 vCPUs (AMD EPYC)."]}